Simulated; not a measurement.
{"formula": "LiF", "space_group": "Fm-3m", "property": "the electronic and static permittivities, Born charges and optical vibrations at Γ", "method": {"name": "the dielectric response, starting from the crystal as relaxed in revPBE", "program": "our DFT code", "run_in": "revPBE", "as_run": ["Our DFT code calculated the response to a field and the vibrations at Γ by perturbation theory in revPBE, for the relaxed crystal."], "by_quantity": ["birefringence: revPBE, of the electrons alone, at long wavelengths; in size", "refractive index: revPBE, of the electrons alone, at long wavelengths"], "in_general": "Perturbation theory gives the electronic permittivity and, except in most magnets, the Born charges. Where it can't take the ground state's functional, another stands in. Harmonic vibrations give the ions' part. Against measurements, r²SCAN's electronic permittivity was typically 5% off (HSE06's 2%), at worst 31% high or 66% low, and the top frequency 3%. Across 120 crystals, r²SCAN's static permittivity was typically 4% off below 20, and 21% above. Our DFT code gives the electrons' response and force constants. A repeat uses VASP. Our own scripts take slopes where runs give only forces or Berry phases, impose symmetry and sum rules, find the modes, and apply Gonze and Lee's formulas."}, "notes": ["Our DFT code calculated the response to a field and the vibrations at Γ by perturbation theory in revPBE, for the relaxed crystal."], "structure": {"cell": {"a": 4.144}, "sites": [["Li", "4a", 0, 0, 0], ["F", "4b", 0.5, 0.5, 0.5]], "relaxed_in": "revPBE", "starting_structure": "a measured one from the Crystallography Open Database"}, "values": {"electronic_permittivity": 2.01, "static_permittivity": 13.2, "refractive_index": 1.419, "birefringence": 0, "lowest_optical_vibration_at_Γ_in_cm⁻¹": 234, "highest_vibration_at_Γ_without_the_longitudinal_shift_in_cm⁻¹": 234, "highest_vibration_at_Γ_with_the_longitudinal_shift_in_cm⁻¹": 599}, "notes_on_the_results": {"notes": ["Electronic permittivity ε∞, with the ions held: 2.01. Well below the gap and above the vibrations, the mean gives a refractive index of 1.419.", "Born charges in e, as means over directions: Li +1.06, F −1.06.", "Static permittivity, with the ions free and the cell held: 13.2. The ions' part comes from the vibration at 234 cm⁻¹, whose kinetic energy is 73% Li and 27% F.", "Optical vibrations at Γ, without the longitudinal shift, in cm⁻¹: 234* (×3). Those marked * are infrared-active. With the field that a long polar wave brings, the highest frequency in any direction is 599 cm⁻¹."]}, "run_times": {"this_calculation": ["Our DFT code, revPBE DFPT Γ-point phonons, permittivity and Born charges with their ground state (2 atoms, 8×8×8 k-mesh): 2 s on 4 vCPUs (Intel Xeon)."]}}